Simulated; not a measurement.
{"material": "amorphous SiO₂/largely crystalline HfO₂ with an oxide layer of 75% Ta and 25% Sr", "family": "dipole layers between amorphous silica and largely crystalline hafnia", "design": {"dopant": "Ta", "codopant": "Sr", "share": 25}, "added_cations_1e14_per_cm2": {"Sr": 1.81, "Ta": 5.44}, "method": "Learned potentials made this structure. NEP89 quenched the two films, and PET-MAD relaxed them, and then, with every mass set to 25 u, melted the middle of the stack at 5000 K, held it at 3200 K for 4.5 ps, cooled it to 1400 K in 9 ps and then to 100 K, and relaxed it. r²SCAN at 500 eV (PAW, Γ point, dipole correction) then relaxed it for up to 12 steps, towards 0.12 eV/Å. Atoms tagged 0 stayed where the potentials put them, and those tagged 2 moved as one body. The undoped stacks' and crystalline oxides' values were calculated beforehand in the DFT code, with the same PAW files. A threshold shift is the vacuum step of a blank, which is the same stack with a layer of HfO₂, less this stack's.", "check_against_measurements": "This method missed its check: for six elements, differences between mean shifts were 0.32 V off, where 0.25 was allowed and predicting no change gives 0.44. That supports a large change's direction, and not its size. The other quantities are unchecked. Measured with Sr alone, in other stacks: the most negative of five caps of unknown dose (Kirsch et al., Applied Physics Letters, 2008), whose shifts were 0.25 to 0.6 V in size (Sivasubramani et al., VLSI Symposium 2007).", "limits": "There is no silicon channel, gate metal or fixed charge, and the layer was put at the interface by hand. The potentials have no explicit long-range electrostatics. PET-MAD's energies favour large dipoles more than r²SCAN's do, so it probably exaggerates differences between layers. The slab's free faces can set its gap. The melt's height is fixed by an assumed volume for each oxide, which the added thickness mostly repeats.", "note": "This is one small glass. Its step scatters from glass to glass by 0.6 to 1.2 V, depending on the layer, so only the mean of many is a prediction. A state's shares are as the DFT code divides it among the atoms, and another division would give other shares.", "zero_of_the_shifts": "The blank only adds HfO₂ to HfO₂, which should shift nothing, yet its vacuum step lies 0.26 ± 0.05 V from that of the stack with no layer, for an unknown cause. So the zero of these shifts is unsure by about that much, and those from the blank were mostly more negative than the measured ones.", "threshold_shift_of_all_cells_V": {"mean": -0.465, "standard_error": 0.065, "cells": 127, "mean_from_the_stack_with_no_layer": -0.205}, "r2SCAN": {"vacuum_step_hafnia_less_silica_eV": -0.08, "slab_gap_eV": 3.585, "highest_filled_state_shares": {"O": 0.94, "Si": 0.0, "Hf": 0.06, "Ta": 0.0, "Sr": 0.0}, "lowest_empty_state_shares": {"O": 0.34, "Si": 0.01, "Hf": 0.02, "Ta": 0.63, "Sr": 0.0}, "threshold_shift_V": -1.542, "largest_force_left_eV_per_angstrom": 0.113, "dopants": {"Sr": {"effective_coordination_number": 5.43, "oxygen_bond_angstrom": 2.529, "share_of_its_oxygens_on_Si": 0.18, "share_of_its_oxygens_on_Hf": 0.45}, "Ta": {"effective_coordination_number": 5.23, "oxygen_bond_angstrom": 1.947, "share_of_its_oxygens_on_Si": 0.36, "share_of_its_oxygens_on_Hf": 0.32}}, "Si_O_Si_bridges": 42, "oxygens_on_one_Si": 12, "O_O_bonds": 0}, "structure_from_the_learned_potentials": {"cell_angstrom": [10.5, 10.5, 29.0], "elements": "O Si O Si O O O Si Si Si Si O O O O O O O Si O O O O O O O O Si Si O O O Si Si Si Si O O O O O Si O Si Si O O Si O O O Si Si Si O O Si O O O O O O O O O O Si Si O O Si O O O O Hf O Hf O Hf O O O O O O O Hf O O O O Hf O Hf Hf Hf Hf Hf O O O O O O O O Hf Hf O O O O O O O O Hf Hf O O Hf O Hf O O Hf O Hf O Hf O O Hf O Hf O Hf Hf O Hf O O O Ta O O O O O Ta Ta Sr O O O O O O O O Ta O Sr Ta Ta O O", "tags": "1110001101110111100011001101110100101100111100011110000000010000010000011221121111111212211212212211222212111121112221121222222221121121221211221111111111111111111111111", "positions_angstrom": [[9.892, 5.727, 9.397], [2.358, 2.509, 11.911], [6.952, 2.809, 9.836], [8.991, 2.382, 6.227], [5.299, 9.043, 7.126], [9.316, 6.219, 5.141], [0.791, 2.807, 11.794], [8.787, 0.799, 11.654], [4.609, 7.704, 7.709], [0.874, 5.658, 10.145], [4.317, 4.791, 11.262], [1.812, 10.008, 9.945], [9.418, 9.768, 7.489], [10.308, 0.288, 11.491], [7.099, 5.395, 9.603], [0.434, 5.352, 11.673], [4.269, 4.915, 9.639], [3.86, 3.095, 8.015], [1.38, 1.75, 6.586], [6.755, 5.609, 5.134], [8.234, 4.723, 11.683], [4.38, 7.736, 9.338], [10.026, 8.776, 5.14], [5.055, 3.831, 5.875], [5.779, 4.264, 11.675], [8.318, 0.73, 10.082], [8.08, 2.36, 7.581], [3.485, 7.484, 10.69], [10.082, 1.117, 16.354], [10.476, 0.411, 17.815], [10.437, 7.407, 7.339], [8.757, 2.328, 12.127], [5.292, 5.45, 5.807], [2.692, 6.386, 6.158], [2.589, 0.779, 9.303], [8.342, 5.941, 8.767], [3.675, 8.636, 11.844], [9.673, 2.632, 16.662], [0.071, 2.704, 6.5], [8.96, 0.892, 5.523], [1.767, 4.442, 9.479], [2.105, 2.133, 14.924], [1.982, 6.927, 10.222], [0.563, 9.533, 10.848], [9.948, 10.167, 5.99], [8.339, 5.241, 7.326], [8.464, 3.611, 5.308], [7.52, 1.554, 8.928], [3.875, 9.47, 15.001], [0.9, 8.708, 12.21], [2.492, 1.797, 13.36], [4.161, 2.634, 6.492], [5.199, 0.071, 7.641], [8.218, 5.172, 5.707], [0.951, 0.298, 5.988], [2.693, 2.35, 5.821], [10.4, 7.28, 5.708], [2.547, 5.174, 7.251], [3.906, 0.121, 8.62], [10.177, 8.658, 9.817], [8.208, 7.57, 8.608], [5.4, 6.366, 7.174], [3.919, 6.022, 5.124], [6.625, 0.3, 8.349], [1.715, 1.569, 8.15], [2.908, 1.734, 10.588], [4.995, 1.237, 6.515], [9.597, 8.398, 8.339], [3.162, 4.442, 8.579], [3.12, 7.67, 7.052], [1.366, 6.71, 5.306], [7.054, 4.188, 10.683], [0.015, 4.666, 18.168], [1.86, 9.65, 23.872], [1.861, 6.152, 23.876], [2.608, 7.859, 18.186], [3.89, 4.35, 19.623], [1.858, 2.649, 23.872], [1.527, 9.557, 18.455], [5.423, 6.102, 20.228], [3.992, 0.939, 19.675], [2.866, 9.698, 19.979], [8.824, 0.434, 15.557], [0.042, 7.961, 18.14], [3.547, 1.915, 15.658], [4.265, 4.402, 21.863], [0.186, 6.204, 20.212], [9.514, 4.407, 21.861], [3.01, 7.9, 23.448], [5.441, 9.722, 20.073], [2.525, 7.237, 14.11], [9.518, 7.9, 21.863], [8.071, 7.83, 17.925], [3.007, 0.9, 23.445], [6.786, 0.902, 22.059], [10.306, 4.438, 16.117], [0.424, 9.65, 22.343], [5.675, 6.151, 22.347], [4.022, 7.863, 19.748], [9.288, 7.882, 19.794], [9.511, 0.906, 21.86], [1.54, 4.402, 22.058], [9.551, 9.654, 23.811], [9.549, 2.654, 23.812], [8.145, 6.19, 20.002], [9.553, 6.152, 23.818], [0.061, 2.591, 20.182], [8.111, 2.609, 20.113], [9.361, 0.936, 19.72], [9.354, 4.291, 19.764], [6.79, 4.403, 22.057], [2.948, 2.567, 19.641], [3.099, 0.051, 17.567], [8.035, 10.48, 12.844], [4.261, 0.901, 21.862], [7.112, 6.151, 23.875], [4.302, 9.652, 23.82], [5.3, 1.114, 17.988], [6.672, 6.053, 18.652], [8.256, 0.902, 23.444], [0.223, 9.685, 20.14], [4.302, 6.149, 23.816], [8.261, 7.901, 23.446], [1.545, 7.901, 22.056], [3.007, 4.399, 23.446], [7.108, 2.654, 23.873], [6.792, 7.9, 22.058], [5.671, 2.653, 22.346], [7.111, 9.65, 23.873], [6.729, 9.595, 18.465], [8.19, 8.383, 15.268], [5.673, 9.65, 22.347], [5.433, 2.581, 20.196], [8.185, 9.561, 19.922], [0.422, 2.652, 22.343], [7.861, 4.332, 18.301], [8.259, 4.402, 23.446], [1.536, 0.901, 22.056], [1.435, 6.15, 18.523], [0.424, 6.152, 22.347], [2.89, 6.154, 20.065], [6.736, 2.663, 18.662], [4.267, 7.907, 21.865], [4.298, 2.651, 23.815], [3.222, 3.89, 11.999], [4.54, 0.353, 16.212], [0.944, 1.105, 15.424], [9.611, 4.152, 14.152], [9.953, 6.84, 13.95], [1.592, 3.654, 15.222], [8.706, 5.839, 16.126], [7.311, 10.145, 14.656], [4.368, 8.169, 13.671], [3.278, 5.402, 15.685], [5.415, 4.398, 18.225], [0.345, 8.831, 15.554], [0.788, 6.281, 16.347], [5.038, 6.598, 14.403], [5.949, 0.947, 14.843], [2.795, 4.834, 17.946], [6.134, 8.851, 13.61], [4.162, 6.336, 11.686], [0.828, 7.98, 13.953], [7.805, 0.916, 18.295], [7.477, 6.397, 13.901], [9.843, 3.896, 12.38], [9.471, 7.542, 16.402], [6.211, 9.699, 16.467], [5.508, 7.776, 18.343]]}, "structure_after_r2SCAN": {"cell_angstrom": [10.5, 10.5, 29.0], "elements": "O Si O Si O O O Si Si Si Si O O O O O O O Si O O O O O O O O Si Si O O O Si Si Si Si O O O O O Si O Si Si O O Si O O O Si Si Si O O Si O O O O O O O O O O Si Si O O Si O O O O Hf O Hf O Hf O O O O O O O Hf O O O O Hf O Hf Hf Hf Hf Hf O O O O O O O O Hf Hf O O O O O O O O Hf Hf O O Hf O Hf O O Hf O Hf O Hf O O Hf O Hf O Hf Hf O Hf O O O Ta O O O O O Ta Ta Sr O O O O O O O O Ta O Sr Ta Ta O O", "tags": "1110001101110111100011001101110100101100111100011110000000010000010000011221121111111212211212212211222212111121112221121222222221121121221211221111111111111111111111111", "positions_angstrom": [[9.892, 5.713, 9.373], [2.437, 2.453, 11.795], [6.916, 2.729, 9.815], [8.991, 2.382, 6.227], [5.299, 9.043, 7.126], [9.316, 6.219, 5.141], [0.872, 2.723, 11.641], [8.821, 0.684, 11.518], [4.609, 7.704, 7.709], [0.879, 5.624, 10.107], [4.35, 4.761, 11.258], [1.841, 10.028, 9.956], [9.418, 9.768, 7.489], [10.351, 0.19, 11.521], [7.067, 5.36, 9.538], [0.469, 5.301, 11.631], [4.266, 4.904, 9.643], [3.86, 3.095, 8.015], [1.38, 1.75, 6.586], [6.755, 5.609, 5.134], [8.307, 4.613, 11.505], [4.418, 7.714, 9.318], [10.026, 8.776, 5.14], [5.055, 3.831, 5.875], [5.824, 4.254, 11.641], [8.501, 0.723, 9.908], [8.08, 2.36, 7.581], [3.485, 7.461, 10.626], [10.173, 0.716, 15.979], [10.562, -0.024, 17.409], [10.437, 7.407, 7.339], [8.783, 2.203, 12.013], [5.292, 5.45, 5.807], [2.692, 6.386, 6.158], [2.601, 0.781, 9.278], [8.342, 5.941, 8.767], [3.664, 8.593, 11.759], [9.767, 2.225, 16.302], [0.071, 2.704, 6.5], [8.96, 0.892, 5.523], [1.761, 4.399, 9.449], [2.158, 1.794, 14.643], [2.012, 6.871, 10.142], [0.617, 9.472, 10.845], [9.948, 10.167, 5.99], [8.339, 5.241, 7.326], [8.464, 3.611, 5.308], [7.547, 1.526, 8.891], [3.939, 9.121, 14.737], [0.963, 8.543, 12.119], [2.601, 1.526, 13.087], [4.161, 2.634, 6.492], [5.199, 0.071, 7.641], [8.218, 5.172, 5.707], [0.951, 0.298, 5.988], [2.693, 2.35, 5.821], [10.4, 7.28, 5.708], [2.547, 5.174, 7.251], [3.906, 0.121, 8.62], [10.224, 8.63, 9.789], [8.208, 7.57, 8.608], [5.4, 6.366, 7.174], [3.919, 6.022, 5.124], [6.625, 0.3, 8.349], [1.715, 1.569, 8.15], [3.039, 1.805, 10.448], [4.995, 1.237, 6.515], [9.597, 8.398, 8.339], [3.162, 4.442, 8.579], [3.12, 7.67, 7.052], [1.366, 6.71, 5.306], [7.057, 4.132, 10.595], [0.219, 4.223, 17.819], [2.013, 9.208, 23.429], [2.014, 5.71, 23.433], [2.75, 7.449, 17.75], [4.064, 3.924, 19.189], [2.011, 2.207, 23.429], [1.651, 9.128, 18.035], [5.584, 5.646, 19.764], [4.092, 0.527, 19.27], [2.992, 9.259, 19.556], [8.917, 0.107, 15.133], [0.173, 7.519, 17.758], [3.599, 1.65, 15.386], [4.418, 3.96, 21.419], [0.331, 5.79, 19.793], [9.668, 3.966, 21.418], [3.164, 7.458, 23.004], [5.563, 9.287, 19.627], [2.648, 6.817, 13.84], [9.671, 7.458, 21.42], [8.2, 7.508, 17.544], [3.16, 0.458, 23.002], [6.939, 0.46, 21.616], [10.334, 4.072, 15.857], [0.578, 9.208, 21.9], [5.829, 5.71, 21.904], [4.171, 7.444, 19.306], [9.418, 7.464, 19.394], [9.664, 0.464, 21.417], [1.693, 3.96, 21.615], [9.704, 9.212, 23.368], [9.702, 2.212, 23.369], [8.291, 5.76, 19.53], [9.706, 5.71, 23.375], [0.196, 2.141, 19.735], [8.241, 2.167, 19.686], [9.48, 0.498, 19.3], [9.493, 3.84, 19.354], [6.943, 3.961, 21.613], [3.081, 2.164, 19.243], [3.184, -0.285, 17.207], [7.945, 10.278, 12.51], [4.414, 0.459, 21.419], [7.265, 5.709, 23.432], [4.455, 9.211, 23.377], [5.399, 0.764, 17.579], [6.826, 5.614, 18.187], [8.41, 0.46, 23.001], [0.356, 9.25, 19.708], [4.455, 5.707, 23.372], [8.414, 7.459, 23.003], [1.698, 7.459, 21.613], [3.16, 3.957, 23.003], [7.262, 2.212, 23.43], [6.945, 7.458, 21.615], [5.825, 2.211, 21.903], [7.264, 9.208, 23.43], [6.878, 9.151, 18.072], [8.316, 8.12, 14.954], [5.826, 9.208, 21.904], [5.571, 2.172, 19.758], [8.305, 9.149, 19.548], [0.575, 2.21, 21.9], [8.038, 3.878, 17.861], [8.412, 3.96, 23.003], [1.689, 0.459, 21.612], [1.604, 5.74, 18.139], [0.577, 5.711, 21.903], [3.048, 5.734, 19.643], [6.881, 2.239, 18.234], [4.42, 7.465, 21.422], [4.452, 2.209, 23.372], [3.271, 3.858, 12.024], [4.625, 0.064, 15.885], [1.04, 0.706, 15.061], [9.492, 3.981, 13.955], [10.001, 6.62, 13.837], [1.561, 3.291, 14.86], [8.742, 5.513, 15.909], [7.352, 9.822, 14.348], [4.457, 7.81, 13.463], [3.434, 4.867, 15.283], [5.577, 3.964, 17.752], [0.578, 8.52, 15.363], [0.874, 5.889, 15.961], [5.162, 6.24, 14.209], [6.004, 0.669, 14.531], [2.945, 4.412, 17.527], [6.229, 8.471, 13.318], [4.22, 6.326, 11.64], [0.986, 7.645, 13.782], [7.918, 0.471, 17.862], [7.532, 6.102, 13.69], [9.884, 3.752, 12.226], [9.59, 7.194, 16.052], [6.277, 9.347, 16.078], [5.651, 7.335, 17.893]]}, "run_times": ["melt and quench of 2 cells with the learned potential PET-MAD, 64 runs (169 atoms): 2,132 to 3,980 s each on 4 vCPUs (AMD EPYC, Intel Xeon).", "r²SCAN relaxation, 128 runs (169 atoms): 130 to 752 s each on 16 vCPUs (AMD EPYC, Intel Xeon).", "HSE06 single point, 4 runs (169 atoms): 419 to 652 s each on 16 vCPUs (AMD EPYC)."]}